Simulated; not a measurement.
{"material": "amorphous SiO₂/largely crystalline HfO₂ with an oxide layer of 50% Dy and 50% Ge", "family": "dipole layers between amorphous silica and largely crystalline hafnia", "design": {"dopant": "Ge", "codopant": "Dy", "share": 50}, "added_cations_1e14_per_cm2": {"Dy": 3.63, "Ge": 3.63}, "method": "Learned potentials made this structure. NEP89 quenched the two films, and PET-MAD relaxed them, and then, with every mass set to 25 u, melted the middle of the stack at 5000 K, held it at 3200 K for 4.5 ps, cooled it to 1400 K in 9 ps and then to 100 K, and relaxed it. r²SCAN in our DFT code at 500 eV (PAW, Γ point, dipole correction) then relaxed it for up to 12 steps, towards 0.12 eV/Å. Atoms tagged 0 stayed where the potentials put them, and those tagged 2 moved as one body. The undoped stacks' and crystalline oxides' values were calculated beforehand in our DFT code, with the same PAW files. A threshold shift is the vacuum step of a blank, which is the same stack with a layer of HfO₂, less this stack's. The learned potential is poor for open 4f shells, so it melted Y in place of Dy, and only the DFT relaxation tells the two apart. There Dy is trivalent, with its 4f electrons held in the core, so their levels are left out of the gap.", "check_against_measurements": "This method missed its check: for six elements, differences between mean shifts were 0.32 V off, where 0.25 was allowed and predicting no change gives 0.44. That supports a large change's direction, and not its size. The other quantities are unchecked. Measured with Dy alone, in other stacks: about −0.25 V from a 1 nm cap, of which an unknown share reached the interface (Van Elshocht et al., Journal of Vacuum Science and Technology B 27, 209, 2009). No measured shift was compared for Ge.", "limits": "There is no silicon channel, gate metal or fixed charge, and the layer was put at the interface by hand. The potentials have no explicit long-range electrostatics. PET-MAD's energies favour large dipoles more than r²SCAN's do, so it probably exaggerates differences between layers. The slab's free faces can set its gap. The melt's height is fixed by an assumed volume for each oxide, which the added thickness mostly repeats.", "note": "This is one small glass. Its step scatters from glass to glass by 0.6 to 1.2 V, depending on the layer, so only the mean of many is a prediction. A state's shares are as our DFT code divides it among the atoms, and another division would give other shares.", "caution": "Some of these results are doubtful; see the notes after them.", "zero_of_the_shifts": "The blank only adds HfO₂ to HfO₂, which should shift nothing, yet its vacuum step lies 0.26 ± 0.05 V from that of the stack with no layer, for an unknown cause. So the zero of these shifts is unsure by about that much, and those from the blank were mostly more negative than the measured ones. This layer's mean shift is negative from the blank and positive from the stack with no layer, so the calculation doesn't show which way it moves a threshold.", "threshold_shift_of_all_cells_V": {"mean": -0.188, "standard_error": 0.068, "cells": 127, "mean_from_the_stack_with_no_layer": 0.074}, "r2SCAN": {"vacuum_step_hafnia_less_silica_eV": -1.356, "slab_gap_eV": 4.317, "highest_filled_state_shares": {"O": 0.95, "Si": 0.0, "Hf": 0.01, "Dy": 0.02, "Ge": 0.02}, "lowest_empty_state_shares": {"O": 0.4, "Si": 0.0, "Hf": 0.6, "Dy": 0.0, "Ge": 0.0}, "threshold_shift_V": 0.809, "largest_force_left_eV_per_angstrom": 0.091, "dopants": {"Dy": {"effective_coordination_number": 5.21, "oxygen_bond_angstrom": 2.256, "share_of_its_oxygens_on_Si": 0.17, "share_of_its_oxygens_on_Hf": 0.44}, "Ge": {"effective_coordination_number": 3.92, "oxygen_bond_angstrom": 1.761, "share_of_its_oxygens_on_Si": 0.19, "share_of_its_oxygens_on_Hf": 0.44}}, "Si_O_Si_bridges": 45, "oxygens_on_one_Si": 6, "O_O_bonds": 0}, "structure_from_the_learned_potentials": {"cell_angstrom": [10.5, 10.5, 29.0], "elements": "O O Si Si O O O O O Si O O O Si Si Si O O Si O Si O O Si O Si O Si O O O O O O O Si Si O Si O Si Si Si O O O Si Si O Si O O O O Si O O Si O O O O O O Si O O O O O Si O Hf O O O O Hf Hf Hf O O O O O Hf O Hf O Hf O O O O Hf Hf O O Hf O O O Hf Hf Hf O O O O Hf O O Hf O O Hf Hf O O O O O O O O Hf O Hf O O O O Hf O O O Hf Hf O Hf O O Hf O O O O O O Dy Ge Dy O O O Dy Ge Ge O O Ge O O O O Dy", "tags": "0101110001010011111010110011101101100000001000010100000110111011010100112212122211112121211122221212111212221122211211221221111211121221222112121111111111111111111111", "positions_angstrom": [[4.548, 9.423, 6.18], [9.838, 3.438, 9.269], [1.286, 8.733, 8.789], [0.454, 2.338, 9.74], [3.723, 2.431, 13.544], [3.952, 1.919, 10.931], [8.358, 1.677, 8.35], [8.595, 7.397, 7.644], [8.01, 4.345, 7.456], [4.129, 5.489, 9.915], [7.079, 8.586, 5.691], [0.016, 1.141, 10.743], [4.397, 6.359, 8.567], [4.321, 5.8, 7.071], [3.903, 9.154, 13.054], [3.641, 1.329, 12.377], [8.908, 8.527, 10.105], [3.658, 4.578, 15.068], [9.157, 5.586, 11.458], [0.946, 1.65, 8.332], [9.362, 7.313, 9.087], [2.76, 8.645, 8.102], [5.983, 1.512, 9.581], [3.944, 4.047, 13.558], [8.089, 6.135, 5.464], [7.242, 4.876, 6.111], [5.113, 8.019, 13.399], [4.61, 2.401, 9.56], [2.821, 9.146, 14.227], [6.336, 0.711, 5.208], [4.626, 0.12, 12.884], [2.536, 5.516, 10.21], [6.229, 2.314, 7.248], [3.787, 8.543, 11.524], [2.726, 4.592, 12.598], [0.662, 1.818, 6.722], [0.393, 9.435, 6.114], [3.767, 2.085, 8.182], [6.037, 2.273, 5.65], [2.039, 2.406, 6.146], [8.977, 3.139, 7.919], [6.831, 1.205, 8.248], [0.929, 10.463, 11.409], [0.237, 0.528, 5.816], [6.647, 10.227, 7.627], [4.456, 2.57, 5.509], [3.451, 2.866, 6.765], [8.095, 8.363, 11.522], [1.895, 8.942, 5.673], [1.713, 4.657, 11.32], [9.952, 2.892, 6.637], [6.951, 3.549, 5.139], [3.434, 4.455, 7.047], [9.718, 8.455, 5.521], [8.378, 7.651, 6.056], [4.767, 4.009, 9.688], [1.517, 3.206, 10.605], [3.227, 8.516, 6.528], [0.281, 9.63, 12.606], [8.129, 4.436, 11.911], [2.183, 0.658, 12.219], [3.613, 6.975, 6.2], [5.464, 4.412, 13.128], [4.872, 6.152, 11.18], [6.135, 9.835, 6.13], [8.938, 5.964, 9.886], [0.512, 7.299, 8.966], [8.726, 6.985, 12.287], [0.296, 9.447, 7.728], [5.799, 5.492, 6.504], [5.15, 7.62, 11.737], [1.418, 9.53, 10.176], [1.473, 0.06, 22.332], [5.307, 8.814, 21.852], [9.213, 6.863, 19.741], [0.104, 0.064, 23.804], [10.439, 7.992, 15.008], [9.31, 1.81, 23.432], [1.472, 7.06, 22.33], [9.31, 8.808, 23.434], [3.917, 3.5, 19.982], [6.455, 1.516, 18.144], [3.884, 0.186, 19.812], [1.467, 5.327, 18.28], [5.353, 7.063, 23.811], [7.719, 7.114, 18.384], [8.164, 0.06, 23.86], [5.375, 5.203, 19.695], [2.584, 1.81, 22.048], [10.486, 5.283, 19.75], [1.181, 0.035, 20.062], [4.154, 4.841, 17.884], [0.105, 7.063, 23.805], [8.164, 3.561, 23.859], [4.057, 8.809, 23.436], [6.721, 7.06, 22.337], [6.381, 8.828, 18.163], [0.057, 5.316, 21.847], [0.764, 9.585, 14.542], [7.832, 1.81, 22.048], [1.216, 7.125, 20.177], [1.369, 1.962, 18.338], [5.173, 1.834, 19.783], [1.472, 3.56, 22.331], [5.009, 8.848, 19.693], [8.164, 7.059, 23.861], [5.353, 0.062, 23.809], [7.833, 5.311, 22.048], [1.251, 3.585, 20.242], [2.57, 3.588, 18.568], [7.835, 8.81, 22.048], [5.353, 3.562, 23.811], [4.056, 5.31, 23.437], [6.428, 7.113, 20.184], [9.402, 3.668, 19.212], [4.057, 1.809, 23.438], [7.81, 10.468, 18.643], [3.987, 7.022, 19.571], [0.058, 8.814, 21.848], [5.306, 5.315, 21.853], [1.243, 8.8, 18.204], [0.104, 3.562, 23.803], [2.912, 3.561, 23.859], [1.291, 0.377, 16.32], [9.944, 3.054, 16.114], [10.304, 1.895, 19.676], [6.4, 3.478, 20.268], [6.722, 0.059, 22.337], [3.893, 1.922, 17.762], [6.859, 5.27, 18.407], [5.536, 0.452, 15.74], [2.912, 0.06, 23.859], [2.359, 0.083, 18.329], [0.057, 1.815, 21.846], [2.586, 8.81, 22.044], [6.431, 0.021, 20.215], [9.309, 5.31, 23.433], [6.721, 3.561, 22.337], [5.306, 1.816, 21.853], [2.494, 7.193, 18.259], [8.047, 9.526, 12.578], [2.911, 7.06, 23.858], [10.364, 8.784, 19.735], [2.584, 5.31, 22.046], [3.352, 6.937, 16.463], [6.0, 3.404, 16.206], [9.351, 1.128, 17.856], [3.756, 9.076, 17.922], [7.309, 2.281, 13.629], [8.095, 4.182, 16.727], [7.19, 3.96, 13.362], [7.45, 0.236, 14.204], [9.595, 0.382, 15.01], [0.248, 5.257, 11.715], [8.752, 6.28, 16.899], [5.169, 8.628, 16.057], [4.485, 5.543, 16.267], [5.387, 1.881, 16.701], [7.216, 8.836, 15.372], [6.546, 8.045, 11.086], [10.271, 1.387, 16.315], [5.92, 6.5, 16.118], [8.938, 8.86, 18.269], [9.131, 0.161, 20.13], [7.911, 4.962, 14.61], [8.461, 7.161, 14.875]]}, "structure_after_r2SCAN": {"cell_angstrom": [10.5, 10.5, 29.0], "elements": "O O Si Si O O O O O Si O O O Si Si Si O O Si O Si O O Si O Si O Si O O O O O O O Si Si O Si O Si Si Si O O O Si Si O Si O O O O Si O O Si O O O O O O Si O O O O O Si O Hf O O O O Hf Hf Hf O O O O O Hf O Hf O Hf O O O O Hf Hf O O Hf O O O Hf Hf Hf O O O O Hf O O Hf O O Hf Hf O O O O O O O O Hf O Hf O O O O Hf O O O Hf Hf O Hf O O Hf O O O O O O Dy Ge Dy O O O Dy Ge Ge O O Ge O O O O Dy", "tags": "0101110001010011111010110011101101100000001000010100000110111011010100112212122211112121211122221212111212221122211211221221111211121221222112121111111111111111111111", "positions_angstrom": [[4.548, 9.423, 6.18], [9.827, 3.432, 9.271], [1.286, 8.733, 8.789], [0.406, 2.297, 9.733], [3.669, 2.34, 13.462], [3.849, 1.808, 10.857], [8.358, 1.677, 8.35], [8.595, 7.397, 7.644], [8.01, 4.345, 7.456], [4.088, 5.432, 9.873], [7.079, 8.586, 5.691], [-0.084, 1.096, 10.708], [4.397, 6.359, 8.567], [4.321, 5.8, 7.071], [3.827, 9.057, 12.929], [3.532, 1.239, 12.307], [8.888, 8.484, 10.057], [3.646, 4.461, 14.924], [9.125, 5.499, 11.367], [0.946, 1.65, 8.332], [9.372, 7.282, 9.059], [2.76, 8.645, 8.102], [5.982, 1.501, 9.584], [3.928, 3.942, 13.421], [8.089, 6.135, 5.464], [7.242, 4.876, 6.111], [5.072, 7.96, 13.285], [4.594, 2.359, 9.557], [2.742, 8.994, 14.087], [6.336, 0.711, 5.208], [4.518, 0.024, 12.77], [2.484, 5.433, 10.112], [6.229, 2.314, 7.248], [3.742, 8.461, 11.395], [2.713, 4.531, 12.5], [0.662, 1.818, 6.722], [0.393, 9.435, 6.114], [3.767, 2.085, 8.182], [6.037, 2.273, 5.65], [2.039, 2.406, 6.146], [8.977, 3.139, 7.919], [6.831, 1.205, 8.248], [0.83, 10.422, 11.366], [0.237, 0.528, 5.816], [6.647, 10.227, 7.627], [4.456, 2.57, 5.509], [3.451, 2.866, 6.765], [8.026, 8.262, 11.418], [1.895, 8.942, 5.673], [1.674, 4.601, 11.254], [9.952, 2.892, 6.637], [6.951, 3.549, 5.139], [3.434, 4.455, 7.047], [9.718, 8.455, 5.521], [8.378, 7.651, 6.056], [4.751, 3.963, 9.693], [1.478, 3.125, 10.612], [3.227, 8.516, 6.528], [0.174, 9.485, 12.472], [8.111, 4.322, 11.767], [2.042, 0.62, 12.238], [3.613, 6.975, 6.2], [5.444, 4.267, 12.964], [4.792, 6.066, 11.172], [6.135, 9.835, 6.13], [8.937, 5.915, 9.808], [0.512, 7.299, 8.966], [8.637, 6.884, 12.197], [0.296, 9.447, 7.728], [5.799, 5.492, 6.504], [5.103, 7.551, 11.63], [1.432, 9.555, 10.147], [1.378, -0.095, 22.054], [5.213, 8.659, 21.574], [9.138, 6.714, 19.497], [0.01, -0.091, 23.526], [10.386, 7.829, 14.864], [9.215, 1.654, 23.154], [1.378, 6.905, 22.052], [9.215, 8.653, 23.156], [3.821, 3.335, 19.724], [6.387, 1.352, 17.87], [3.802, 0.053, 19.552], [1.422, 5.187, 18.002], [5.258, 6.908, 23.532], [7.642, 6.959, 18.136], [8.07, -0.096, 23.582], [5.306, 5.052, 19.433], [2.49, 1.655, 21.77], [10.418, 5.14, 19.457], [1.092, -0.11, 19.794], [4.128, 4.703, 17.66], [0.011, 6.908, 23.527], [8.07, 3.405, 23.581], [3.962, 8.653, 23.157], [6.627, 6.905, 22.058], [6.295, 8.677, 17.912], [-0.037, 5.161, 21.569], [0.697, 9.42, 14.39], [7.738, 1.655, 21.77], [1.143, 6.972, 19.894], [1.301, 1.815, 18.083], [5.095, 1.689, 19.509], [1.378, 3.405, 22.053], [4.928, 8.712, 19.432], [8.069, 6.904, 23.583], [5.258, -0.093, 23.531], [7.739, 5.156, 21.769], [1.156, 3.444, 19.96], [2.506, 3.443, 18.291], [7.741, 8.654, 21.77], [5.259, 3.407, 23.533], [3.962, 5.154, 23.159], [6.348, 6.966, 19.916], [9.333, 3.532, 18.885], [3.963, 1.654, 23.159], [7.738, 10.31, 18.372], [3.91, 6.883, 19.312], [-0.036, 8.659, 21.57], [5.212, 5.16, 21.575], [1.16, 8.653, 17.936], [0.01, 3.406, 23.525], [2.818, 3.406, 23.581], [1.25, 0.238, 16.092], [9.962, 2.939, 15.875], [10.224, 1.751, 19.404], [6.32, 3.315, 19.987], [6.627, -0.096, 22.059], [3.83, 1.803, 17.476], [6.806, 5.111, 18.173], [5.472, 0.312, 15.494], [2.818, -0.096, 23.581], [2.279, -0.069, 18.077], [-0.037, 1.66, 21.568], [2.491, 8.655, 21.766], [6.352, -0.13, 19.942], [9.214, 5.155, 23.155], [6.626, 3.405, 22.058], [5.212, 1.66, 21.575], [2.429, 7.058, 17.995], [7.951, 9.44, 12.441], [2.817, 6.905, 23.58], [10.28, 8.628, 19.462], [2.49, 5.155, 21.768], [3.366, 6.816, 16.235], [5.995, 3.261, 15.97], [9.276, 0.989, 17.582], [3.674, 8.935, 17.68], [7.29, 2.149, 13.454], [8.09, 4.003, 16.553], [7.167, 3.823, 13.208], [7.411, 0.119, 14.066], [9.548, 0.25, 14.808], [0.218, 5.217, 11.659], [8.737, 6.093, 16.717], [5.132, 8.507, 15.843], [4.503, 5.434, 16.074], [5.33, 1.754, 16.434], [7.221, 8.715, 15.258], [6.492, 7.932, 10.946], [10.251, 1.276, 16.078], [5.938, 6.393, 15.919], [8.86, 8.7, 18.011], [9.05, 0.01, 19.857], [7.884, 4.815, 14.453], [8.409, 7.003, 14.722]]}, "notes_on_the_results": {"known_limit": "Where our DFT code holds a lanthanide's 4f shell in the core, it uses pslibrary's PAW files with an added f projector. That projector was set by agreement with VASP, so a repeat in VASP isn't wholly independent. "}, "run_times": ["melt and quench of 2 cells with the learned potential PET-MAD, 64 runs (166 atoms): 1,964 to 5,375 s each on 4 vCPUs (AMD EPYC, Intel Xeon).", "r²SCAN relaxation in our DFT code, 128 runs (166 atoms): 105 to 1,311 s each on 16 vCPUs (AMD EPYC, Intel Xeon).", "HSE06 single point in our DFT code, 4 runs (166 atoms): 472 to 553 s each on 16 vCPUs (AMD EPYC)."]}